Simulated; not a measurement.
{"formula": "C15H9F5N2O3", "space_group": "P-1", "property": "effective masses", "method": {"name": "r²SCAN+rVV10 without spin–orbit coupling or phonons, as the bare bands' conductivity masses, averaged over each edge's carriers at 300 K", "program": "The DFT code and BoltzTraP2 26.3.1", "known_error": "We have no test on crystals of molecules or on bands as narrow as its electrons', whose masses depend strongly on the functional, and whose real carriers often hop as small polarons."}, "notes": ["A carrier's mass is the harmonic mean over directions.", "The distance to the next band is the least at one k-point, among the states within 0.1 eV of the edge.", "A density-of-states mass gives the effective density of states at 300 K, and can lie under the conductivity mass where a band isn't parabolic.", "Values are capped at 50 mₑ. A heavier mass is only rough, and the interpolation's noise can make it far too light.", "Coordinates of k are in the reciprocal axes of the conventional cell.", "The remaining notes are on the crystal's structure and ground state.", "In a crystal of molecules, the gap in r²SCAN+rVV10 was typically 35 to 45% narrower than by G₀W₀ in our tests."], "values": {"electron_mass_mₑ": "over 50", "electron_masses_by_direction_mₑ": {"at 10° from b": "over 50", "at 10° from the normal to the bc plane": "over 50", "at 2° from the normal to the ab plane": "over 50"}, "electron_density_of_states_mass_mₑ": 17, "effective_density_of_conduction_states_at_300_K_per_cm3": 1.7e+21, "conduction_bottom_at": "near k = (0.24, 0.03, 0.39)", "distance_to_the_next_conduction_band_eV": 0.06, "hole_mass_mₑ": 3.0, "hole_masses_by_direction_mₑ": {"along a": 1.1, "along [01−1]": 8.9, "at 6° from [1−1−1]": "over 50"}, "hole_density_of_states_mass_mₑ": 3.7, "effective_density_of_valence_states_at_300_K_per_cm3": 1.8e+20, "valence_top_at": "zone-boundary point k = (0.5, 0, 0.5)", "distance_to_the_next_valence_band_eV": 0.07}, "structure": {"cell": {"a": 4.634, "b": 12.943, "c": 12.829, "alpha": 63.2, "beta": 85.23, "gamma": 84.36}, "sites": [["C", "2i", 0.0293, -0.0049, 0.2385], ["C", "2i", 0.023, 0.4138, 0.6834], ["C", "2i", 0.057, 0.2665, 0.6174], ["C", "2i", 0.0746, 0.2068, 0.1135], ["C", "2i", 0.1467, 0.7921, 0.2924], ["C", "2i", 0.1441, 0.1075, 0.2156], ["C", "2i", 0.1458, 0.3701, 0.6079], ["C", "2i", 0.1683, 0.223, 0.5305], ["C", "2i", 0.1906, 0.6407, 0.232], ["C", "2i", 0.192, 0.3114, 0.0832], ["C", "2i", 0.2765, 0.7462, 0.2181], ["C", "2i", 0.3284, 0.1192, 0.2893], ["C", "2i", 0.3837, 0.3192, 0.1566], ["C", "2i", 0.4498, 0.2227, 0.2608], ["C", "2i", 0.4942, 0.8114, 0.1235], ["H", "2i", -0.013, 0.2094, 0.4897], ["H", "2i", 0.2814, 0.6024, 0.1758], ["H", "2i", 0.304, 0.2857, 0.4627], ["H", "2i", 0.3069, 0.4171, 0.5414], ["H", "2i", 0.2967, 0.1405, 0.5706], ["H", "2i", 0.3232, 0.1684, 0.8419], ["H", "2i", 0.3956, 0.8937, 0.0594], ["H", "2i", 0.4393, 0.9188, 0.2629], ["H", "2i", 0.4223, 0.2395, 0.9219], ["O", "2i", -0.0052, 0.5651, 0.7331], ["O", "2i", 0.2254, 0.0092, 0.7785], ["O", "2i", 0.3302, 0.5634, 0.6058], ["N", "2i", 0.1225, 0.5216, 0.6735], ["N", "2i", 0.2246, 0.9023, 0.2742], ["F", "2i", 0.0977, 0.7976, 0.9625], ["F", "2i", 0.1285, 0.4026, 0.9824], ["F", "2i", 0.3935, 0.0297, 0.3914], ["F", "2i", 0.3668, 0.7708, 0.6685], ["F", "2i", 0.5048, 0.4175, 0.1269]], "relaxed_in": "r²SCAN+rVV10", "starting_structure": "a measured one from the Crystallography Open Database"}, "ground_state": {"method": "r²SCAN+rVV10", "program": "dft", "energy_above_hull_meV_per_atom": 400, "magnetic_order": "none"}, "notes_on_the_results": {"notes": ["Electrons, whose edge lies at a point near k = (0.24, 0.03, 0.39): 55 mₑ at 10° from b, 98 at 10° from the normal to the bc plane and 910 at 2° from the normal to the ab plane, with a harmonic mean of 100. Their density-of-states mass, with all bands and valleys, is 16.8 mₑ. At the edge's own wavevector, the next band lies 0.11 eV higher. Among the states within 0.1 eV of the edge, that vertical distance falls to about 0.06 eV.", "Holes, whose edge lies at the zone-boundary point k = (0.5, 0, 0.5): 1.11 mₑ along a, 8.91 along [01−1] and 340 at 6° from [1−1−1], with a harmonic mean of 2.96. Their density-of-states mass, with all bands and valleys, is 3.66 mₑ. At the edge's own wavevector, the next band lies 0.16 eV lower. Among the states within 0.1 eV of the edge, that vertical distance falls to about 0.07 eV.", "The remaining notes are on the crystal's structure and ground state.", "Its volume ends 7% smaller than in the measured structure from which it began. The calculation leaves out thermal and zero-point expansion."]}, "run_times": {"this_property": ["r²SCAN+rVV10 single point with band energies, 6 runs (68 atoms, 16 k-points): from 17 s (bands at 1 k-point) to 2.7 min (bands at 320 k-points) on 16 vCPUs (Intel Xeon), summing to 8.5 min.", "BoltzTraP2, band interpolation and Boltzmann transport (68 atoms, 8 bands, 250 irreducible k-points): 5 s on 4 vCPUs (AMD EPYC).", "Together these used 2.3 vCPU-hours."]}}